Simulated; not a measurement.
{"formula": "CoPd2Pt", "space_group": "P4mm", "property": "relaxed structure and formation energy", "method": {"name": "r²SCAN", "program": "dft", "known_error": "On magnetic metals in our tests, it missed measured formation enthalpies by 0.08 eV per atom and volumes by 2% on average. Its competing phases and elements may have used any of our builds. Put on one zero, their energies agreed within 0.13 meV per atom in nine of ten, but about one magnetic run in fifty ended in another state."}, "notes": ["A learned potential took the relaxation's first steps, and DFT finished it. No distortion of lower symmetry was looked for, except any that an order of spins or orbitals brings, so the crystal may be unstable against one.", "The values with spin–orbit coupling rest on a further run, with no atom moved and the spins started along c. All the others leave it out.", "The hull is built from a list of measured and predicted phases of these elements, in the same method. Most of those were relaxed by a learned potential and then loosely by DFT, which in a few left the potential's cell as it was.", "In our tests the cohesive energies of 22 transition metals missed by 0.4 eV per atom on average, and a compound carries its elements' errors in proportion.", "The states at the Fermi level are averaged over about 0.1 eV.", "A label such as Pd1 counts that element's sites, in the structure's order.", "The formation energy is relative to ferromagnetic fcc Co (lower in r²SCAN than its usual form), fcc Pd (ferromagnetic in r²SCAN, unlike the real metal; the moments lower that metal by about 10 meV per Pd atom) and fcc Pt.", "Our list of phases has no other structure of this formula, so none was compared.", "r²SCAN puts the magnetic metals Cr, Fe and Co too low in energy beside many of their compounds, so one that has been made can seem unstable, most of all where that element is among its competing phases. In our tests, the formation energies of CoSb, Co₂P, Zr₂Co, HfCo₂, FeGe, FeSi and Cr₃Si lay about 0.1 to 0.2 eV per atom above measured ones, but those of Pt's alloys with Cr or Fe (CrPt₃, FePt, FePt₃ and Fe₃Pt) lay about as far below.", "r²SCAN can give a metal moments that are too large, or that the real one lacks, and can choose the wrong order."], "structure": {"cell": {"a": 2.713, "c": 7.678}, "sites": [["Co", "1a", 0, 0, 0], ["Pd", "1a", 0, 0, 0.4997], ["Pd", "1b", 0.5, 0.5, 0.2325], ["Pt", "1b", 0.5, 0.5, 0.7695]], "relaxed_in": "r²SCAN", "before_relaxation": {"source": "a calculated one from the Alexandria database", "space_group": "P4mm", "cell": {"a": 2.738, "c": 7.704}, "sites": [["Co", "1a", 0, 0, 0], ["Pd", "1a", 0, 0, 0.5001], ["Pd", "1b", 0.5, 0.5, 0.2315], ["Pt", "1b", 0.5, 0.5, 0.7704]]}}, "values": {"formation_energy_eV_per_atom": -0.077, "energy_above_hull_meV_per_atom": 5, "cohesive_energy_eV_per_atom": 4.73, "band_gap_eV": 0.0, "states_at_fermi_level_per_eV_per_atom": 0.87, "unenhanced_sommerfeld_coefficient_mJ_per_K2_per_mol_of_atoms": 2.06, "density_g_per_cm3": 13.72, "volume_Å3_per_atom": 14.13, "magnetic_order": "ferromagnetic", "kind_of_order_is_decided_in_this_method": true, "net_moment_μB_per_formula_unit": 3.05, "formation_energy_with_spin_orbit_eV_per_atom": -0.07, "band_gap_with_spin_orbit_eV": 0.0, "states_at_fermi_level_with_spin_orbit_per_eV_per_atom": 0.9, "dimensions_of_bonding": 3, "is_polar": true, "nearest_neighbours_Å": {"Co–Pt": 2.61, "Co–Pd": 2.62, "Pd–Pd": 2.71}, "neighbours": {"Co": "4 Pt at 2.61 Å, 4 Pd at 2.62 Å and 4 Co at 2.71 Å [cuboctahedron]", "Pd1": "8 Pd (4 at 2.71 and 4 at 2.81 Å) and 4 Pt at 2.82 Å [cuboctahedron]", "Pd2": "4 Co at 2.62 Å and 8 Pd (4 at 2.71 and 4 at 2.81 Å) [cuboctahedron]", "Pt": "4 Co at 2.61 Å, 4 Pt at 2.71 Å and 4 Pd at 2.82 Å [cuboctahedron]"}, "lowest_mixture_of_other_formulas": [{"formula": "CoPd8", "space_group": "I4/mmm", "share_of_atoms": 0.439, "formation_energy_eV_per_atom": -0.021, "structure_is_from": "OQMD"}, {"formula": "CoPdPt2", "space_group": "P4/mmm", "share_of_atoms": 0.439, "formation_energy_eV_per_atom": -0.133, "structure_is_by_analogy": true}, {"formula": "Co3Pt", "space_group": "P6_3/mmc", "share_of_atoms": 0.122, "formation_energy_eV_per_atom": -0.117, "structure_is_from": "the Materials Project"}], "energy_above_that_mixture_meV_per_atom": 5}, "notes_on_the_results": {"notes": ["The relaxed crystal is itself among the listed phases, one from Alexandria."]}, "run_times": {"relaxation_and_ground_state": ["The learned potential PET-OMat, first guess at the structure, which DFT may not use (4 atoms): 7 s on 4 vCPUs (Intel Xeon).", "r²SCAN single point, 13 runs: from 9 s (4 atoms, 768 k-points, light settings) to 60 s (8 atoms, 800 k-points, spin-polarised) on 4 vCPUs (AMD EPYC), summing to 4.9 min.", "r²SCAN single point, 4 runs (spin-polarised): from 21 s (8 atoms, 1,734 k-points) to 57 s (16 atoms, 320 k-points, light settings) on 16 vCPUs (AMD EPYC), summing to 2.7 min.", "r²SCAN relaxation (4 atoms, 726 k-points, spin-polarised, 6 steps): 25 s on 4 vCPUs (AMD EPYC).", "r²SCAN relaxation, 3 runs (spin-polarised): from 20 s (8 atoms, 400 k-points, 5 steps) to 35 s (4 atoms, 3,468 k-points, 5 steps) on 16 vCPUs (AMD EPYC), summing to 83 s.", "r²SCAN single point with band energies (4 atoms, 3,468 k-points, bands at 333 k-points, spin-polarised): 23 s on 16 vCPUs (AMD EPYC).", "r²SCAN single point with density of states (4 atoms, 3,200 k-points, spin-polarised): 21 s on 16 vCPUs (AMD EPYC).", "r²SCAN+SOC single point with density of states (4 atoms, 3,200 k-points): 54 s on 16 vCPUs (AMD EPYC).", "Together these used 1.9 vCPU-hours."]}}